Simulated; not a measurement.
{"formula": "GeO2", "space_group": "P4_2/mnm", "property": "point defect", "of": {"defect": "F on O's site"}, "method": {"name": "r²SCAN supercell at one k-point, searched from several starting structures in PBEsol, corrected for its size, and set against HSE06's band edges", "program": "VASP 6.6.1, with our DFT code for the band edges and the permittivity, and pydefect 0.10.1 for the correction", "known_error": "Twenty donors' levels were 0.15 eV from measured ones on average, but the seven deeper than 0.1 eV were 0.4 off and the worst 1.4; formation energies were 0.5 eV off for Schottky and Frenkel pairs, nearly all in halides, and a like calculation of neutral oxygen vacancies was 0.8 eV off."}, "notes": ["Charges from +1 to −1 were calculated, in a supercell of 96 atoms whose images lie 10.5 Å apart. There, at one mean-value k-point, away from Γ, VASP relaxed eight defect structures with PBEsol, and then, with r²SCAN, the best at each charge that the defect held. A relaxation stops, often at its first step in the second functional, once it is predicted to gain under 4 meV more in the first or 8 meV in the second, and that gain is counted. One that runs out of steps may have up to 50 meV left. The size correction (after Kumagai and Oba) uses a static permittivity of 10.4 to 14.1 by axis.", "The remaining notes are on the crystal's structure and ground state.", "The gap in r²SCAN is typically 20 to 30% too narrow, by our tests."], "caution": "Some of these results are doubtful; see the notes after them.", "structure": {"cell": {"a": 4.411, "c": 2.87}, "sites": [["Ge", "2a", 0, 0, 0], ["O", "4f", 0.306, 0.306, 0]], "relaxed_in": "r²SCAN", "starting_structure": "a calculated one from the Materials Project"}, "values": {"host_band_gap_eV": 3.73, "stable_charges": [1, 0], "transition_levels": [{"charges": "+1/0", "above_valence_band_eV": 3.71, "below_conduction_band_eV": 0.02, "kind": "shallow donor"}], "formation_energy_with_fermi_level_at_valence_band_top_eV": {"+1": -2.16, "0": 1.55}, "formation_energy_with_fermi_level_in_mid_gap_eV": -0.3, "growth_for_these_energies": {"favours_the_defect": "most", "chemical_potentials_from_elements_at_0_K_eV": {"F": -3.28, "O": -2.73}, "in_equilibrium_with": ["elemental Ge", "solid Ge₅F₁₂ from the Materials Project"]}}, "ground_state": {"method": "r²SCAN", "program": "our DFT code", "energy_above_hull_meV_per_atom": 0, "magnetic_order": "none"}, "notes_on_the_results": {"notes": ["Aligned by the mean electrostatic potential, HSE06's valence-band top lies 0.93 eV below r²SCAN's, and its conduction-band bottom 0.32 eV above r²SCAN's, whose gap is 2.48 eV with the supercell's settings. Unless it is said below, a deep level stays put while those edges move, so its depth changes by that edge's shift.", "The level (+1/0) is shallow: no deeper state of its electron was found by a search that began in PBEsol, and a hydrogen-like model with a calculated band mass of 0.27 free-electron masses binds it by roughly 0.022 eV.", "At a charge of +1, it has 3 Ge at 2.01 to 2.05 Å and 1 O at 2.41 Å, where O had 3 Ge at 1.88 to 1.91 Å and 1 O at 2.42 Å.", "At a charge of −1 the extra electrons spread widely from each of the search's usual starting structures that settled in PBEsol, whose conduction band lies too low. So four distorted starting structures were relaxed again at a k-point where that band lies 0.81 eV higher. None gave a settled structure with those electrons localised in the gap. A DX centre isn't ruled out.", "F₂ and O₂ are taken as no richer than at 1000 K and 1 bar, and all else is at 0 K. With the Fermi level less than 2.16 eV above the valence-band top its energy is below zero, so it would form until it had pushed the Fermi level back.", "Only the nearest neighbours are listed, so longer bonds may be left out. HSE06 often makes so wide a gap too narrow, by a few tenths of an eV or, in the widest, by over 2 eV, so levels may lie further from one edge or both than is given, and one just inside the true gap may be missed. The edges' error also passes into the formation energies of charged states, and of those with a shallow or localised carrier.", "The remaining notes are on the crystal's structure and ground state.", "The crystal's relaxation began in space group Pnnm with 6 atoms in the primitive cell, and ended within 0.03 Å of the higher symmetry of space group P4_2/mnm."]}, "run_times": {"this_property": ["Our DFT code, r²SCAN single point (6 atoms, 160 k-points): 4 s on 4 vCPUs (AMD EPYC).", "Our DFT code, HSE06 single point (6 atoms, 200 k-points): 8 s on 16 vCPUs (AMD EPYC).", "Our DFT code, r²SCAN single point with band energies (6 atoms, 490 k-points, bands at 4 k-points): 6 s on 4 vCPUs (AMD EPYC).", "Our DFT code, r²SCAN DFPT Γ-point phonons, permittivity and Born charges with their ground state (6 atoms, 250 k-points, further k-points of its own for the field's response): 23 s on 4 vCPUs (AMD EPYC).", "pydefect, finite-size charge corrections, 9 runs: 2 to 4 s each on 4 vCPUs (AMD EPYC), summing to 28 s.", "Its runs, timed or not, include those on the perfect crystal, and any on an element, but not those behind its hull of competing phases."]}}